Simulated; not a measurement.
{"material": "amorphous Hf₀.₇Sr₀.₃O₁.₀₃N₀.₄₄ on GaN", "family": "amorphous insulators on GaN and silicon carbide", "design": {"channel": "GaN", "host": "Hf", "guest": "Sr", "share": 0.3, "nitrogen": 0.3}, "what": "one periodic stack of amorphous Hf₀.₇Sr₀.₃O₁.₀₃N₀.₄₄ and GaN(0001), with two interfaces", "formula": "Ga120Hf31Sr13H18N142O51", "method": "Quenched from the melt with the learned potential PET-MAD, and partly relaxed in r²SCAN with the channel's inner planes held. The barriers use this stack's line-up, HSE06 edges for the channel, and dielectric-dependent PBE0 edges for the vibrating glass. The channel is two mirrored halves, whose backs are capped with hydrogen and face each other across a gap.", "check_against_measurements": {"summary": "Barriers for holes were compared with 18 photoemission values from three groups, mostly of simple oxides on GaN. A change of insulator within one group's values was 0.63 eV off, against 1.03 eV for predicting no change, but among the metal oxides alone it was hardly better than predicting no change. Barriers for electrons failed the same check (1.6 eV off, no better than no change), and oxynitrides, the interface's own dipole and the other properties are unchecked.", "properties": {"barrier for holes": {"bar": "missed, with an error in a change of 0.63 eV, where 0.5 was allowed and predicting no change gives 1.03", "least_change_taken_as_resolved": "0.65 eV"}}, "failed": {"barrier for electrons": "an error in a change of 1.63 eV, against a bar of 0.50 and 1.60 for predicting no change"}}, "known_limit": "Against 12 measured cases on GaN and SiC, ten of this method's conduction edges were within about 0.8 eV, as often high as low. MgO's was about 3 eV too low, and that of an oxide of Al and Ti 1.5 eV too high. So a change in the barrier for electrons between insulators was no better than predicting none.", "caveats": ["By our own rule, a cell is partly crystallised if its cations' strongest Bragg peak is over half a perfect crystal's. Glassy ones have 0.15 to 0.4 of it, and some lie between.", "The hybrid's gaps of these glasses can miss those of real films by about 2 eV either way. Silica's is 9.9 eV against a measured 8.9 (Afanas'ev and Stesmans, 2000), and MgO's barriers on GaN are 2.3 eV for holes and 0.1 for electrons, against a measured 1.2 and 2.8 (Supardan and colleagues, 2019)."], "against_photoemission": "This very pair wasn't compared. In the check's HfO₂ on GaN, the barrier for holes is 0.31 eV above the median of 2 series of measurements (whose values span 1.3 eV). Nitrogen moves the valence edge, and this design may miss by another amount.", "quench_ps": 13.8, "partly_crystallised": false, "strongest_bragg_peak_of_the_cations": 0.4, "barriers_ev": {"electrons": 1.139, "holes": -0.018}, "r2scan_gap_at_one_k_point_ev": 1.631, "largest_force_left_ev_angstrom": 0.069, "structure_from_learned_potential": {"lattice_angstrom": [[9.567, 5.524, 0.0], [-9.567, 5.524, 0.0], [0.0, 0.0, 47.465]], "sites_fractional": [["Ga", 0.0049, 0.4922, 0.5909], ["Ga", 0.1645, 0.8273, 0.5871], ["Ga", 0.0013, 0.0017, 0.5908], ["Ga", 0.1702, 0.3343, 0.5901], ["Ga", 0.3348, 0.669, 0.5943], ["Ga", 0.3321, 0.164, 0.5821], ["Ga", 0.5028, 0.4999, 0.591], ["Ga", 0.669, 0.8319, 0.5939], ["Ga", 0.4953, 0.9965, 0.5944], ["Ga", 0.6766, 0.3337, 0.5916], ["Ga", 0.8381, 0.6652, 0.5894], ["Ga", 0.8324, 0.162, 0.5905], ["N", 0.1682, 0.6607, 0.5771], ["N", 0.3341, 0.9976, 0.5767], ["N", 0.1678, 0.1681, 0.5762], ["N", 0.3376, 0.5027, 0.5783], ["N", 0.5012, 0.8343, 0.5794], ["N", 0.5039, 0.3317, 0.5787], ["N", 0.669, 0.6635, 0.5778], ["N", 0.8334, 0.9961, 0.5776], ["N", 0.6628, 0.1612, 0.5787], ["N", 0.8397, 0.4991, 0.5772], ["N", 0.9997, 0.834, 0.5765], ["N", 0.0011, 0.3264, 0.5765], ["Ga", 0.1672, 0.6642, 0.5362], ["Ga", 0.3346, 0.9979, 0.535], ["Ga", 0.1643, 0.1669, 0.5349], ["Ga", 0.334, 0.5014, 0.5369], ["Ga", 0.5003, 0.8332, 0.5378], ["Ga", 0.5031, 0.3359, 0.5357], ["Ga", 0.6672, 0.6674, 0.5366], ["Ga", 0.8325, 0.9988, 0.5367], ["Ga", 0.6657, 0.1651, 0.537], ["Ga", 0.8348, 0.5002, 0.5362], ["Ga", 0.9992, 0.8335, 0.5357], ["Ga", 0.9997, 0.3324, 0.5359], ["N", 0.0, 0.5, 0.5229], ["N", 0.1667, 0.8333, 0.5229], ["N", 0.0, 0.0, 0.5229], ["N", 0.1667, 0.3333, 0.5229], ["N", 0.3333, 0.6667, 0.5229], ["N", 0.3333, 0.1667, 0.5229], ["N", 0.5, 0.5, 0.5229], ["N", 0.6667, 0.8333, 0.5229], ["N", 0.5, 0.0, 0.5229], ["N", 0.6667, 0.3333, 0.5229], ["N", 0.8333, 0.6667, 0.5229], ["N", 0.8333, 0.1667, 0.5229], ["Ga", 0.0, 0.5, 0.4817], ["Ga", 0.1667, 0.8333, 0.4817], ["Ga", 0.0, 0.0, 0.4817], ["Ga", 0.1667, 0.3333, 0.4817], ["Ga", 0.3333, 0.6667, 0.4817], ["Ga", 0.3333, 0.1667, 0.4817], ["Ga", 0.5, 0.5, 0.4817], ["Ga", 0.6667, 0.8333, 0.4817], ["Ga", 0.5, 0.0, 0.4817], ["Ga", 0.6667, 0.3333, 0.4817], ["Ga", 0.8333, 0.6667, 0.4817], ["Ga", 0.8333, 0.1667, 0.4817], ["N", 0.1667, 0.6667, 0.4682], ["N", 0.3333, 1.0, 0.4682], ["N", 0.1667, 0.1667, 0.4682], ["N", 0.3333, 0.5, 0.4682], ["N", 0.5, 0.8333, 0.4682], ["N", 0.5, 0.3333, 0.4682], ["N", 0.6667, 0.6667, 0.4682], ["N", 0.8333, 1.0, 0.4682], ["N", 0.6667, 0.1667, 0.4682], ["N", 0.8333, 0.5, 0.4682], ["N", 0.0, 0.8333, 0.4682], ["N", 1.0, 0.3333, 0.4682], ["Ga", 0.1667, 0.6667, 0.427], ["Ga", 0.3333, 1.0, 0.427], ["Ga", 0.1667, 0.1667, 0.427], ["Ga", 0.3333, 0.5, 0.427], ["Ga", 0.5, 0.8333, 0.427], ["Ga", 0.5, 0.3333, 0.427], ["Ga", 0.6667, 0.6667, 0.427], ["Ga", 0.8333, 1.0, 0.427], ["Ga", 0.6667, 0.1667, 0.427], ["Ga", 0.8333, 0.5, 0.427], ["Ga", 0.0, 0.8333, 0.427], ["Ga", 1.0, 0.3333, 0.427], ["N", 0.0, 0.5, 0.4135], ["N", 0.1667, 0.8333, 0.4135], ["N", 0.0, 0.0, 0.4135], ["N", 0.1667, 0.3333, 0.4135], ["N", 0.3333, 0.6667, 0.4135], ["N", 0.3333, 0.1667, 0.4135], ["N", 0.5, 0.5, 0.4135], ["N", 0.6667, 0.8333, 0.4135], ["N", 0.5, 0.0, 0.4135], ["N", 0.6667, 0.3333, 0.4135], ["N", 0.8333, 0.6667, 0.4135], ["N", 0.8333, 0.1667, 0.4135], ["Ga", 0.0, 0.5, 0.3722], ["Ga", 0.1667, 0.8333, 0.3722], ["Ga", 0.0, 0.0, 0.3722], ["Ga", 0.1667, 0.3333, 0.3722], ["Ga", 0.3333, 0.6667, 0.3722], ["Ga", 0.3333, 0.1667, 0.3722], ["Ga", 0.5, 0.5, 0.3722], ["Ga", 0.6667, 0.8333, 0.3722], ["Ga", 0.5, 0.0, 0.3722], ["Ga", 0.6667, 0.3333, 0.3722], ["Ga", 0.8333, 0.6667, 0.3722], ["Ga", 0.8333, 0.1667, 0.3722], ["N", 0.1667, 0.6667, 0.3588], ["N", 0.3333, 1.0, 0.3588], ["N", 0.1667, 0.1667, 0.3588], ["N", 0.3333, 0.5, 0.3588], ["N", 0.5, 0.8333, 0.3588], ["N", 0.5, 0.3333, 0.3588], ["N", 0.6667, 0.6667, 0.3588], ["N", 0.8333, 1.0, 0.3588], ["N", 0.6667, 0.1667, 0.3588], ["N", 0.8333, 0.5, 0.3588], ["N", 0.0, 0.8333, 0.3588], ["N", 1.0, 0.3333, 0.3588], ["H", 0.3333, 1.0, 0.3373], ["H", 0.1667, 0.1667, 0.3373], ["H", 0.3333, 0.5, 0.3373], ["H", 0.5, 0.8333, 0.3373], ["H", 0.6667, 0.6667, 0.3373], ["H", 0.6667, 0.1667, 0.3373], ["H", 0.8333, 0.5, 0.3373], ["H", 0.0, 0.8333, 0.3373], ["H", 1.0, 0.3333, 0.3373], ["Ga", 0.9976, 0.5032, 0.9963], ["Ga", 0.1605, 0.8355, 0.001], ["Ga", 0.9986, 0.0048, 0.9991], ["Ga", 0.1588, 0.3357, 0.0011], ["Ga", 0.3293, 0.6689, 0.0091], ["Ga", 0.3313, 0.1699, 1.0], ["Ga", 0.4946, 0.5015, 0.9999], ["Ga", 0.6633, 0.8347, 0.0], ["Ga", 0.4914, 0.9951, 0.9975], ["Ga", 0.6644, 0.34, 0.0007], ["Ga", 0.8269, 0.6693, 0.0009], ["Ga", 0.8264, 0.1671, 0.9994], ["N", 0.1608, 0.6671, 0.0138], ["N", 0.3291, 0.0011, 0.0131], ["N", 0.1637, 0.1706, 0.0135], ["N", 0.3272, 0.4997, 0.0142], ["N", 0.4969, 0.8354, 0.0146], ["N", 0.4949, 0.3358, 0.0141], ["N", 0.661, 0.6672, 0.0141], ["N", 0.8317, 0.0034, 0.0129], ["N", 0.6584, 0.1655, 0.0122], ["N", 0.8357, 0.5057, 0.0133], ["N", 0.9939, 0.8373, 0.0136], ["N", 0.993, 0.3367, 0.0131], ["Ga", 0.1629, 0.666, 0.0556], ["Ga", 0.3337, 0.0006, 0.0543], ["Ga", 0.1663, 0.1665, 0.0546], ["Ga", 0.3331, 0.4979, 0.0559], ["Ga", 0.5022, 0.8362, 0.0558], ["Ga", 0.4994, 0.3333, 0.0548], ["Ga", 0.6662, 0.6667, 0.0548], ["Ga", 0.834, 0.001, 0.0542], ["Ga", 0.6655, 0.1663, 0.0539], ["Ga", 0.8342, 0.5008, 0.0543], ["Ga", 0.9987, 0.8342, 0.0547], ["Ga", 0.9985, 0.334, 0.0542], ["N", 0.0, 0.5, 0.0682], ["N", 0.1667, 0.8333, 0.0682], ["N", 0.0, 0.0, 0.0682], ["N", 0.1667, 0.3333, 0.0682], ["N", 0.3333, 0.6667, 0.0682], ["N", 0.3333, 0.1667, 0.0682], ["N", 0.5, 0.5, 0.0682], ["N", 0.6667, 0.8333, 0.0682], ["N", 0.5, 0.0, 0.0682], ["N", 0.6667, 0.3333, 0.0682], ["N", 0.8333, 0.6667, 0.0682], ["N", 0.8333, 0.1667, 0.0682], ["Ga", 0.0, 0.5, 0.1094], ["Ga", 0.1667, 0.8333, 0.1094], ["Ga", 0.0, 0.0, 0.1094], ["Ga", 0.1667, 0.3333, 0.1094], ["Ga", 0.3333, 0.6667, 0.1094], ["Ga", 0.3333, 0.1667, 0.1094], ["Ga", 0.5, 0.5, 0.1094], ["Ga", 0.6667, 0.8333, 0.1094], ["Ga", 0.5, 0.0, 0.1094], ["Ga", 0.6667, 0.3333, 0.1094], ["Ga", 0.8333, 0.6667, 0.1094], ["Ga", 0.8333, 0.1667, 0.1094], ["N", 0.1667, 0.6667, 0.1229], ["N", 0.3333, 1.0, 0.1229], ["N", 0.1667, 0.1667, 0.1229], ["N", 0.3333, 0.5, 0.1229], ["N", 0.5, 0.8333, 0.1229], ["N", 0.5, 0.3333, 0.1229], ["N", 0.6667, 0.6667, 0.1229], ["N", 0.8333, 1.0, 0.1229], ["N", 0.6667, 0.1667, 0.1229], ["N", 0.8333, 0.5, 0.1229], ["N", 0.0, 0.8333, 0.1229], ["N", 1.0, 0.3333, 0.1229], ["Ga", 0.1667, 0.6667, 0.1642], ["Ga", 0.3333, 1.0, 0.1642], ["Ga", 0.1667, 0.1667, 0.1642], ["Ga", 0.3333, 0.5, 0.1642], ["Ga", 0.5, 0.8333, 0.1642], ["Ga", 0.5, 0.3333, 0.1642], ["Ga", 0.6667, 0.6667, 0.1642], ["Ga", 0.8333, 1.0, 0.1642], ["Ga", 0.6667, 0.1667, 0.1642], ["Ga", 0.8333, 0.5, 0.1642], ["Ga", 0.0, 0.8333, 0.1642], ["Ga", 1.0, 0.3333, 0.1642], ["N", 0.0, 0.5, 0.1776], ["N", 0.1667, 0.8333, 0.1776], ["N", 0.0, 0.0, 0.1776], ["N", 0.1667, 0.3333, 0.1776], ["N", 0.3333, 0.6667, 0.1776], ["N", 0.3333, 0.1667, 0.1776], ["N", 0.5, 0.5, 0.1776], ["N", 0.6667, 0.8333, 0.1776], ["N", 0.5, 0.0, 0.1776], ["N", 0.6667, 0.3333, 0.1776], ["N", 0.8333, 0.6667, 0.1776], ["N", 0.8333, 0.1667, 0.1776], ["Ga", 0.0, 0.5, 0.2189], ["Ga", 0.1667, 0.8333, 0.2189], ["Ga", 0.0, 0.0, 0.2189], ["Ga", 0.1667, 0.3333, 0.2189], ["Ga", 0.3333, 0.6667, 0.2189], ["Ga", 0.3333, 0.1667, 0.2189], ["Ga", 0.5, 0.5, 0.2189], ["Ga", 0.6667, 0.8333, 0.2189], ["Ga", 0.5, 0.0, 0.2189], ["Ga", 0.6667, 0.3333, 0.2189], ["Ga", 0.8333, 0.6667, 0.2189], ["Ga", 0.8333, 0.1667, 0.2189], ["N", 0.1667, 0.6667, 0.2324], ["N", 0.3333, 1.0, 0.2324], ["N", 0.1667, 0.1667, 0.2324], ["N", 0.3333, 0.5, 0.2324], ["N", 0.5, 0.8333, 0.2324], ["N", 0.5, 0.3333, 0.2324], ["N", 0.6667, 0.6667, 0.2324], ["N", 0.8333, 1.0, 0.2324], ["N", 0.6667, 0.1667, 0.2324], ["N", 0.8333, 0.5, 0.2324], ["N", 0.0, 0.8333, 0.2324], ["N", 1.0, 0.3333, 0.2324], ["H", 0.3333, 1.0, 0.2538], ["H", 0.1667, 0.1667, 0.2538], ["H", 0.3333, 0.5, 0.2538], ["H", 0.5, 0.8333, 0.2538], ["H", 0.6667, 0.6667, 0.2538], ["H", 0.6667, 0.1667, 0.2538], ["H", 0.8333, 0.5, 0.2538], ["H", 0.0, 0.8333, 0.2538], ["H", 1.0, 0.3333, 0.2538], ["O", 0.2399, 0.5061, 0.8125], ["Hf", 0.0393, 0.8706, 0.6498], ["Hf", 0.4242, 0.2659, 0.8789], ["Sr", 0.7401, 0.8034, 0.7722], ["Hf", 0.2866, 0.8197, 0.6572], ["O", 0.8367, 0.1547, 0.629], ["O", 0.3093, 0.0023, 0.7904], ["O", 0.3077, 0.7782, 0.8968], ["Sr", 0.2962, 0.7379, 0.7899], ["O", 0.1749, 0.8861, 0.7405], ["O", 0.528, 0.5508, 0.7436], ["Hf", 0.7346, 0.3079, 0.7098], ["O", 0.4229, 0.8855, 0.8316], ["N", 0.0561, 0.5006, 0.8725], ["Sr", 0.0838, 0.2972, 0.7485], ["Hf", 0.1475, 0.3741, 0.8761], ["Hf", 0.6671, 0.4202, 0.8218], ["N", 0.908, 0.367, 0.6832], ["O", 0.2511, 0.5475, 0.7283], ["Sr", 0.4608, 0.7161, 0.9349], ["O", 0.4832, 0.5147, 0.9617], ["O", 0.015, 0.0297, 0.9592], ["O", 0.8085, 0.5307, 0.9133], ["O", 0.6285, 0.6524, 0.9135], ["N", 0.7483, 0.1914, 0.7412], ["Hf", 0.686, 0.6629, 0.6518], ["N", 0.1966, 0.9325, 0.6786], ["O", 0.6635, 0.3708, 0.9634], ["N", 0.1624, 0.8694, 0.8486], ["O", 0.5236, 0.6068, 0.6835], ["N", 0.7637, 0.6171, 0.8081], ["Sr", 0.4279, 0.0017, 0.7294], ["N", 0.6773, 0.8106, 0.6325], ["Hf", 0.5077, 0.3673, 0.7631], ["O", 0.1449, 0.3369, 0.9615], ["N", 0.3249, 0.6691, 0.6345], ["O", 0.2345, 0.1337, 0.9032], ["O", 0.0507, 0.6374, 0.8099], ["Sr", 0.811, 0.8917, 0.9296], ["O", 0.361, 0.1987, 0.7471], ["Hf", 0.9703, 0.6653, 0.9399], ["O", 0.126, 0.8119, 0.9634], ["Sr", 0.483, 0.2306, 0.6552], ["Hf", 0.9604, 0.7584, 0.8233], ["Hf", 0.8796, 0.9519, 0.7063], ["N", 0.8787, 0.7982, 0.6816], ["N", 0.717, 0.4892, 0.6817], ["O", 0.8267, 0.1834, 0.9601], ["Sr", 0.8214, 0.1242, 0.8683], ["O", 0.6844, 0.822, 0.7194], ["N", 0.0587, 0.8172, 0.9047], ["Sr", 0.6205, 0.1799, 0.9351], ["Hf", 0.4694, 0.9123, 0.873], ["O", 0.858, 0.6654, 0.63], ["O", 0.4657, 0.3878, 0.8051], ["Hf", 0.3426, 0.5161, 0.6511], ["N", 0.9306, 0.9312, 0.8507], ["N", 0.6327, 0.906, 0.8871], ["O", 0.8242, 0.2897, 0.9043], ["O", 0.5083, 0.325, 0.9158], ["Hf", 0.4494, 0.6947, 0.7214], ["Sr", 0.8899, 0.5523, 0.7679], ["Hf", 0.1021, 0.9819, 0.8743], ["Hf", 0.3408, 0.0197, 0.8313], ["N", 0.0114, 0.5152, 0.9555], ["N", 0.4648, 0.1001, 0.8713], ["O", 0.5767, 0.1557, 0.6907], ["O", 0.9898, 0.4453, 0.6289], ["O", 0.6351, 0.3022, 0.7857], ["N", 0.9556, 0.3624, 0.7833], ["Sr", 0.6517, 0.99, 0.6607], ["Hf", 0.6883, 0.6004, 0.7132], ["O", 0.3387, 0.4024, 0.8652], ["O", 0.1604, 0.8224, 0.6253], ["N", 0.0745, 0.6616, 0.6733], ["N", 0.16, 0.2018, 0.7894], ["O", 0.8056, 0.0466, 0.7982], ["Sr", 0.6822, 0.6973, 0.8667], ["Hf", 0.0189, 0.4409, 0.8221], ["O", 0.314, 0.1691, 0.9613], ["O", 0.5015, 0.4921, 0.6313], ["O", 0.6512, 0.8415, 0.9628], ["O", 0.4578, 0.9916, 0.6337], ["Hf", 0.6273, 0.5026, 0.9378], ["N", 0.9963, 0.9084, 0.7929], ["Hf", 0.9699, 0.3306, 0.9371], ["O", 0.8166, 0.6728, 0.9608], ["Hf", 0.1183, 0.7144, 0.8771], ["O", 0.0245, 0.0423, 0.7357], ["O", 0.0465, 0.0225, 0.6282], ["O", 0.182, 0.4194, 0.6784], ["Hf", 0.9827, 0.0672, 0.8144], ["O", 0.6155, 0.4214, 0.8625], ["Hf", 0.0992, 0.5298, 0.6984], ["Hf", 0.8665, 0.4968, 0.6537], ["O", 0.4663, 0.9662, 0.9597], ["N", 0.0572, 0.2621, 0.841], ["O", 0.9069, 0.6367, 0.8608], ["Hf", 0.2689, 0.3444, 0.82], ["O", 0.6961, 0.3534, 0.6299], ["N", 0.0585, 0.2453, 0.9086], ["O", 0.4011, 0.8036, 0.6922], ["O", 0.6744, 0.4272, 0.7362], ["Hf", 0.8304, 0.4387, 0.8771], ["Hf", 0.0454, 0.7767, 0.7095], ["Hf", 0.7645, 0.2045, 0.7827], ["O", 0.9088, 0.105, 0.6811], ["Hf", 0.9939, 0.2783, 0.6539], ["O", 0.2637, 0.1497, 0.8453], ["Hf", 0.1651, 0.0328, 0.7665], ["Hf", 0.1689, 0.1915, 0.9405], ["N", 0.8058, 0.3502, 0.8359], ["Sr", 0.2892, 0.9685, 0.9323], ["O", 0.4674, 0.813, 0.753], ["O", 0.0217, 0.5962, 0.7281], ["O", 0.1824, 0.3413, 0.6294], ["O", 0.8619, 0.7228, 0.7355]]}, "structure_after_r2scan": {"lattice_angstrom": [[9.567, 5.524, 0.0], [-9.567, 5.524, 0.0], [0.0, 0.0, 47.465]], "sites_fractional": [["Ga", 0.0051, 0.4918, 0.5916], ["Ga", 0.1643, 0.8261, 0.5872], ["Ga", 0.0016, 0.0004, 0.5911], ["Ga", 0.1715, 0.3345, 0.5907], ["Ga", 0.335, 0.668, 0.5938], ["Ga", 0.3322, 0.1632, 0.5829], ["Ga", 0.5032, 0.4992, 0.5913], ["Ga", 0.6696, 0.8313, 0.5939], ["Ga", 0.4956, 0.9951, 0.5944], ["Ga", 0.6768, 0.3323, 0.5927], ["Ga", 0.8385, 0.6637, 0.59], ["Ga", 0.8356, 0.1629, 0.5909], ["N", 0.1676, 0.6597, 0.5769], ["N", 0.3341, 0.9969, 0.5769], ["N", 0.1681, 0.1676, 0.5764], ["N", 0.3385, 0.5017, 0.578], ["N", 0.5021, 0.8339, 0.579], ["N", 0.5044, 0.3308, 0.5787], ["N", 0.67, 0.6628, 0.5779], ["N", 0.8345, 0.9962, 0.5776], ["N", 0.6646, 0.1607, 0.579], ["N", 0.8397, 0.4978, 0.5776], ["N", 0.9997, 0.8327, 0.5766], ["N", 0.003, 0.3274, 0.5767], ["Ga", 0.1669, 0.6639, 0.5364], ["Ga", 0.3346, 0.998, 0.5354], ["Ga", 0.1644, 0.167, 0.5353], ["Ga", 0.3341, 0.5013, 0.537], ["Ga", 0.5005, 0.8334, 0.5378], ["Ga", 0.5032, 0.3358, 0.5362], ["Ga", 0.6674, 0.6673, 0.5369], ["Ga", 0.8326, 0.999, 0.5369], ["Ga", 0.666, 0.1651, 0.5375], ["Ga", 0.8349, 0.5, 0.5367], ["Ga", 0.9989, 0.8333, 0.5359], ["Ga", 0.0, 0.3326, 0.5363], ["N", 0.0, 0.5, 0.5229], ["N", 0.1667, 0.8333, 0.5229], ["N", 0.0, 0.0, 0.5229], ["N", 0.1667, 0.3333, 0.5229], ["N", 0.3333, 0.6667, 0.5229], ["N", 0.3333, 0.1667, 0.5229], ["N", 0.5, 0.5, 0.5229], ["N", 0.6667, 0.8333, 0.5229], ["N", 0.5, 0.0, 0.5229], ["N", 0.6667, 0.3333, 0.5229], ["N", 0.8333, 0.6667, 0.5229], ["N", 0.8333, 0.1667, 0.5229], ["Ga", 0.0, 0.5, 0.4817], ["Ga", 0.1667, 0.8333, 0.4817], ["Ga", 0.0, 0.0, 0.4817], ["Ga", 0.1667, 0.3333, 0.4817], ["Ga", 0.3333, 0.6667, 0.4817], ["Ga", 0.3333, 0.1667, 0.4817], ["Ga", 0.5, 0.5, 0.4817], ["Ga", 0.6667, 0.8333, 0.4817], ["Ga", 0.5, 0.0, 0.4817], ["Ga", 0.6667, 0.3333, 0.4817], ["Ga", 0.8333, 0.6667, 0.4817], ["Ga", 0.8333, 0.1667, 0.4817], ["N", 0.1667, 0.6667, 0.4682], ["N", 0.3333, 1.0, 0.4682], ["N", 0.1667, 0.1667, 0.4682], ["N", 0.3333, 0.5, 0.4682], ["N", 0.5, 0.8333, 0.4682], ["N", 0.5, 0.3333, 0.4682], ["N", 0.6667, 0.6667, 0.4682], ["N", 0.8333, 1.0, 0.4682], ["N", 0.6667, 0.1667, 0.4682], ["N", 0.8333, 0.5, 0.4682], ["N", 0.0, 0.8333, 0.4682], ["N", 1.0, 0.3333, 0.4682], ["Ga", 0.1667, 0.6667, 0.427], ["Ga", 0.3333, 1.0, 0.427], ["Ga", 0.1667, 0.1667, 0.427], ["Ga", 0.3333, 0.5, 0.427], ["Ga", 0.5, 0.8333, 0.427], ["Ga", 0.5, 0.3333, 0.427], ["Ga", 0.6667, 0.6667, 0.427], ["Ga", 0.8333, 1.0, 0.427], ["Ga", 0.6667, 0.1667, 0.427], ["Ga", 0.8333, 0.5, 0.427], ["Ga", 0.0, 0.8333, 0.427], ["Ga", 1.0, 0.3333, 0.427], ["N", 0.0, 0.5, 0.4135], ["N", 0.1667, 0.8333, 0.4135], ["N", 0.0, 0.0, 0.4135], ["N", 0.1667, 0.3333, 0.4135], ["N", 0.3333, 0.6667, 0.4135], ["N", 0.3333, 0.1667, 0.4135], ["N", 0.5, 0.5, 0.4135], ["N", 0.6667, 0.8333, 0.4135], ["N", 0.5, 0.0, 0.4135], ["N", 0.6667, 0.3333, 0.4135], ["N", 0.8333, 0.6667, 0.4135], ["N", 0.8333, 0.1667, 0.4135], ["Ga", 0.0, 0.5, 0.3722], ["Ga", 0.1667, 0.8333, 0.3722], ["Ga", 0.0, 0.0, 0.3722], ["Ga", 0.1667, 0.3333, 0.3722], ["Ga", 0.3333, 0.6667, 0.3722], ["Ga", 0.3333, 0.1667, 0.3722], ["Ga", 0.5, 0.5, 0.3722], ["Ga", 0.6667, 0.8333, 0.3722], ["Ga", 0.5, 0.0, 0.3722], ["Ga", 0.6667, 0.3333, 0.3722], ["Ga", 0.8333, 0.6667, 0.3722], ["Ga", 0.8333, 0.1667, 0.3722], ["N", 0.1667, 0.6667, 0.3588], ["N", 0.3333, 1.0, 0.3588], ["N", 0.1667, 0.1667, 0.3588], ["N", 0.3333, 0.5, 0.3588], ["N", 0.5, 0.8333, 0.3588], ["N", 0.5, 0.3333, 0.3588], ["N", 0.6667, 0.6667, 0.3588], ["N", 0.8333, 1.0, 0.3588], ["N", 0.6667, 0.1667, 0.3588], ["N", 0.8333, 0.5, 0.3588], ["N", 0.0, 0.8333, 0.3588], ["N", 1.0, 0.3333, 0.3588], ["H", 0.3333, 1.0, 0.3373], ["H", 0.1667, 0.1667, 0.3373], ["H", 0.3333, 0.5, 0.3373], ["H", 0.5, 0.8333, 0.3373], ["H", 0.6667, 0.6667, 0.3373], ["H", 0.6667, 0.1667, 0.3373], ["H", 0.8333, 0.5, 0.3373], ["H", 0.0, 0.8333, 0.3373], ["H", 1.0, 0.3333, 0.3373], ["Ga", 0.9998, 0.5036, 0.9963], ["Ga", 0.1626, 0.8361, 0.001], ["Ga", 0.0009, 0.0053, 0.9989], ["Ga", 0.1616, 0.336, 0.0009], ["Ga", 0.3315, 0.6698, 0.0084], ["Ga", 0.3337, 0.1703, 0.0001], ["Ga", 0.4977, 0.502, 0.9996], ["Ga", 0.6657, 0.835, 0.9996], ["Ga", 0.4944, 0.9967, 0.9978], ["Ga", 0.6668, 0.3401, 0.0007], ["Ga", 0.8299, 0.6697, 0.0006], ["Ga", 0.8294, 0.1678, 0.9993], ["N", 0.1632, 0.6679, 0.0138], ["N", 0.3311, 0.0016, 0.0133], ["N", 0.1658, 0.1709, 0.0136], ["N", 0.3301, 0.5008, 0.0139], ["N", 0.4995, 0.8359, 0.0145], ["N", 0.4976, 0.3365, 0.014], ["N", 0.6637, 0.6677, 0.0139], ["N", 0.834, 0.0039, 0.0129], ["N", 0.6619, 0.1667, 0.0124], ["N", 0.8377, 0.5062, 0.0134], ["N", 0.996, 0.838, 0.0136], ["N", 0.9959, 0.337, 0.0131], ["Ga", 0.1633, 0.6661, 0.0553], ["Ga", 0.3338, 0.0007, 0.0542], ["Ga", 0.1664, 0.1665, 0.0545], ["Ga", 0.3333, 0.498, 0.0555], ["Ga", 0.5024, 0.8362, 0.0555], ["Ga", 0.4997, 0.3335, 0.0546], ["Ga", 0.6666, 0.6668, 0.0545], ["Ga", 0.8343, 0.0011, 0.054], ["Ga", 0.6659, 0.1666, 0.0538], ["Ga", 0.8345, 0.501, 0.0542], ["Ga", 0.9988, 0.8343, 0.0545], ["Ga", 0.9988, 0.3341, 0.0541], ["N", 0.0, 0.5, 0.0682], ["N", 0.1667, 0.8333, 0.0682], ["N", 0.0, 0.0, 0.0682], ["N", 0.1667, 0.3333, 0.0682], ["N", 0.3333, 0.6667, 0.0682], ["N", 0.3333, 0.1667, 0.0682], ["N", 0.5, 0.5, 0.0682], ["N", 0.6667, 0.8333, 0.0682], ["N", 0.5, 0.0, 0.0682], ["N", 0.6667, 0.3333, 0.0682], ["N", 0.8333, 0.6667, 0.0682], ["N", 0.8333, 0.1667, 0.0682], ["Ga", 0.0, 0.5, 0.1094], ["Ga", 0.1667, 0.8333, 0.1094], ["Ga", 0.0, 0.0, 0.1094], ["Ga", 0.1667, 0.3333, 0.1094], ["Ga", 0.3333, 0.6667, 0.1094], ["Ga", 0.3333, 0.1667, 0.1094], ["Ga", 0.5, 0.5, 0.1094], ["Ga", 0.6667, 0.8333, 0.1094], ["Ga", 0.5, 0.0, 0.1094], ["Ga", 0.6667, 0.3333, 0.1094], ["Ga", 0.8333, 0.6667, 0.1094], ["Ga", 0.8333, 0.1667, 0.1094], ["N", 0.1667, 0.6667, 0.1229], ["N", 0.3333, 1.0, 0.1229], ["N", 0.1667, 0.1667, 0.1229], ["N", 0.3333, 0.5, 0.1229], ["N", 0.5, 0.8333, 0.1229], ["N", 0.5, 0.3333, 0.1229], ["N", 0.6667, 0.6667, 0.1229], ["N", 0.8333, 1.0, 0.1229], ["N", 0.6667, 0.1667, 0.1229], ["N", 0.8333, 0.5, 0.1229], ["N", 0.0, 0.8333, 0.1229], ["N", 1.0, 0.3333, 0.1229], ["Ga", 0.1667, 0.6667, 0.1642], ["Ga", 0.3333, 1.0, 0.1642], ["Ga", 0.1667, 0.1667, 0.1642], ["Ga", 0.3333, 0.5, 0.1642], ["Ga", 0.5, 0.8333, 0.1642], ["Ga", 0.5, 0.3333, 0.1642], ["Ga", 0.6667, 0.6667, 0.1642], ["Ga", 0.8333, 1.0, 0.1642], ["Ga", 0.6667, 0.1667, 0.1642], ["Ga", 0.8333, 0.5, 0.1642], ["Ga", 0.0, 0.8333, 0.1642], ["Ga", 1.0, 0.3333, 0.1642], ["N", 0.0, 0.5, 0.1776], ["N", 0.1667, 0.8333, 0.1776], ["N", 0.0, 0.0, 0.1776], ["N", 0.1667, 0.3333, 0.1776], ["N", 0.3333, 0.6667, 0.1776], ["N", 0.3333, 0.1667, 0.1776], ["N", 0.5, 0.5, 0.1776], ["N", 0.6667, 0.8333, 0.1776], ["N", 0.5, 0.0, 0.1776], ["N", 0.6667, 0.3333, 0.1776], ["N", 0.8333, 0.6667, 0.1776], ["N", 0.8333, 0.1667, 0.1776], ["Ga", 0.0, 0.5, 0.2189], ["Ga", 0.1667, 0.8333, 0.2189], ["Ga", 0.0, 0.0, 0.2189], ["Ga", 0.1667, 0.3333, 0.2189], ["Ga", 0.3333, 0.6667, 0.2189], ["Ga", 0.3333, 0.1667, 0.2189], ["Ga", 0.5, 0.5, 0.2189], ["Ga", 0.6667, 0.8333, 0.2189], ["Ga", 0.5, 0.0, 0.2189], ["Ga", 0.6667, 0.3333, 0.2189], ["Ga", 0.8333, 0.6667, 0.2189], ["Ga", 0.8333, 0.1667, 0.2189], ["N", 0.1667, 0.6667, 0.2324], ["N", 0.3333, 1.0, 0.2324], ["N", 0.1667, 0.1667, 0.2324], ["N", 0.3333, 0.5, 0.2324], ["N", 0.5, 0.8333, 0.2324], ["N", 0.5, 0.3333, 0.2324], ["N", 0.6667, 0.6667, 0.2324], ["N", 0.8333, 1.0, 0.2324], ["N", 0.6667, 0.1667, 0.2324], ["N", 0.8333, 0.5, 0.2324], ["N", 0.0, 0.8333, 0.2324], ["N", 1.0, 0.3333, 0.2324], ["H", 0.3333, 1.0, 0.2538], ["H", 0.1667, 0.1667, 0.2538], ["H", 0.3333, 0.5, 0.2538], ["H", 0.5, 0.8333, 0.2538], ["H", 0.6667, 0.6667, 0.2538], ["H", 0.6667, 0.1667, 0.2538], ["H", 0.8333, 0.5, 0.2538], ["H", 0.0, 0.8333, 0.2538], ["H", 1.0, 0.3333, 0.2538], ["O", 0.2518, 0.5059, 0.8132], ["Hf", 0.0408, 0.8681, 0.6506], ["Hf", 0.4342, 0.2656, 0.8788], ["Sr", 0.7552, 0.7992, 0.7726], ["Hf", 0.2826, 0.8152, 0.6567], ["O", 0.848, 0.1599, 0.6291], ["O", 0.3215, 0.0004, 0.7899], ["O", 0.32, 0.7761, 0.8965], ["Sr", 0.3069, 0.7334, 0.7905], ["O", 0.1928, 0.8974, 0.7396], ["O", 0.5336, 0.5449, 0.7435], ["Hf", 0.742, 0.3029, 0.7103], ["O", 0.4426, 0.892, 0.8312], ["N", 0.0654, 0.4987, 0.8725], ["Sr", 0.0828, 0.2868, 0.7474], ["Hf", 0.1604, 0.375, 0.8762], ["Hf", 0.6772, 0.4155, 0.8215], ["N", 0.9223, 0.3753, 0.6849], ["O", 0.2535, 0.5244, 0.7314], ["Sr", 0.4711, 0.7147, 0.9324], ["O", 0.49, 0.5131, 0.9614], ["O", 0.0193, 0.0306, 0.9592], ["O", 0.8159, 0.5303, 0.9131], ["O", 0.6383, 0.6519, 0.9133], ["N", 0.7524, 0.1867, 0.7422], ["Hf", 0.6895, 0.6681, 0.652], ["N", 0.2049, 0.9384, 0.6776], ["O", 0.6682, 0.3679, 0.9633], ["N", 0.1755, 0.8667, 0.8478], ["O", 0.5289, 0.6058, 0.6837], ["N", 0.7777, 0.6118, 0.8069], ["Sr", 0.4452, 0.0069, 0.7336], ["N", 0.6772, 0.8128, 0.6326], ["Hf", 0.5171, 0.3645, 0.7634], ["O", 0.1507, 0.337, 0.9615], ["N", 0.3256, 0.6687, 0.6334], ["O", 0.24, 0.1325, 0.9033], ["O", 0.0635, 0.6338, 0.8093], ["Sr", 0.8161, 0.8954, 0.9289], ["O", 0.3718, 0.1986, 0.7471], ["Hf", 0.9773, 0.6665, 0.9394], ["O", 0.1297, 0.8139, 0.9634], ["Sr", 0.4883, 0.2335, 0.6583], ["Hf", 0.9745, 0.7541, 0.8224], ["Hf", 0.8773, 0.9502, 0.7064], ["N", 0.8768, 0.7954, 0.682], ["N", 0.7144, 0.4775, 0.6823], ["O", 0.8341, 0.1848, 0.9602], ["Sr", 0.8328, 0.1246, 0.8687], ["O", 0.6876, 0.8145, 0.7207], ["N", 0.0715, 0.8162, 0.904], ["Sr", 0.6279, 0.1783, 0.9342], ["Hf", 0.4814, 0.9132, 0.8729], ["O", 0.8555, 0.6624, 0.6302], ["O", 0.4763, 0.3862, 0.8053], ["Hf", 0.3489, 0.5226, 0.6516], ["N", 0.9419, 0.9305, 0.851], ["N", 0.6433, 0.9118, 0.8892], ["O", 0.8326, 0.2901, 0.9046], ["O", 0.5143, 0.3233, 0.9159], ["Hf", 0.4468, 0.6706, 0.7228], ["Sr", 0.9043, 0.5456, 0.7668], ["Hf", 0.1148, 0.9816, 0.8737], ["Hf", 0.3537, 0.0198, 0.8308], ["N", 0.0154, 0.5157, 0.9559], ["N", 0.4732, 0.0983, 0.8722], ["O", 0.5857, 0.1462, 0.6914], ["O", 0.9929, 0.447, 0.6295], ["O", 0.639, 0.2919, 0.7863], ["N", 0.9634, 0.3551, 0.7837], ["Sr", 0.6627, 0.0023, 0.6589], ["Hf", 0.6966, 0.5956, 0.7133], ["O", 0.351, 0.4026, 0.8652], ["O", 0.1564, 0.8148, 0.6251], ["N", 0.0684, 0.6654, 0.6736], ["N", 0.1692, 0.2003, 0.7893], ["O", 0.8131, 0.0414, 0.7983], ["Sr", 0.7024, 0.6917, 0.8667], ["Hf", 0.0301, 0.4359, 0.822], ["O", 0.318, 0.1688, 0.9616], ["O", 0.5044, 0.4957, 0.6312], ["O", 0.6555, 0.8398, 0.9624], ["O", 0.4578, 0.9884, 0.6335], ["Hf", 0.6348, 0.5008, 0.9375], ["N", 0.0069, 0.9069, 0.7931], ["Hf", 0.977, 0.3319, 0.9371], ["O", 0.8228, 0.6712, 0.9608], ["Hf", 0.1311, 0.7137, 0.8768], ["O", 0.0239, 0.0278, 0.7354], ["O", 0.0458, 0.0178, 0.6283], ["O", 0.1903, 0.4205, 0.6789], ["Hf", 0.9915, 0.065, 0.8145], ["O", 0.6268, 0.4193, 0.8624], ["Hf", 0.1259, 0.5485, 0.6988], ["Hf", 0.8725, 0.4983, 0.6554], ["O", 0.4732, 0.9703, 0.9602], ["N", 0.0697, 0.2612, 0.8413], ["O", 0.9183, 0.6354, 0.8603], ["Hf", 0.2798, 0.3429, 0.8199], ["O", 0.6969, 0.3489, 0.6307], ["N", 0.0669, 0.2473, 0.9086], ["O", 0.3483, 0.7339, 0.6916], ["O", 0.6843, 0.423, 0.7368], ["Hf", 0.8419, 0.4377, 0.8768], ["Hf", 0.0564, 0.7844, 0.7105], ["Hf", 0.7715, 0.1992, 0.7836], ["O", 0.9113, 0.1075, 0.6818], ["Hf", 0.0028, 0.2843, 0.6552], ["O", 0.2759, 0.1473, 0.8452], ["Hf", 0.1749, 0.0316, 0.7667], ["Hf", 0.1743, 0.191, 0.9403], ["N", 0.8146, 0.3444, 0.8362], ["Sr", 0.2966, 0.9693, 0.9323], ["O", 0.4651, 0.8035, 0.7514], ["O", 0.0608, 0.6192, 0.7298], ["O", 0.1889, 0.3452, 0.6296], ["O", 0.8714, 0.7129, 0.7356]]}, "definitions": "The barrier for holes is the channel's valence edge less the insulator's, and that for electrons is the insulator's conduction edge less the channel's. By our own rule, the glass's valence edge passes over one filled level for every 20 anions, which in oxides usually puts it 0.2 to 0.7 eV under the highest, and with nitrogen can put it further. Its conduction edge passes over up to as many empty levels that are spread over fewer than ten atoms.", "run_times": ["r²SCAN and HSE06 on the channel's crystal (4 atoms): 11 s on 16 vCPUs (Intel Xeon).", "melt, quench and vibrations of the glass with PET-MAD, 6 runs (99 atoms): 633 to 1,628 s each on 4 vCPUs (AMD EPYC, Intel Xeon).", "r²SCAN relaxation of the glass in the DFT code, 6 runs (99 atoms): 252 to 571 s each on 16 vCPUs (Intel Xeon).", "levels of the glass in the DFT code, once with HSE06 and twice with dielectric-dependent PBE0, 6 runs (99 atoms): 800 to 1,305 s each on 16 vCPUs (Intel Xeon).", "melt and quench of the insulator on the channel with PET-MAD, 10 runs (285 atoms): 949 to 1,520 s each on 16 vCPUs (AMD EPYC).", "r²SCAN relaxation of the stack in the DFT code, 10 runs (375 atoms): 633 to 1,257 s each on 16 vCPUs (Intel Xeon)."]}